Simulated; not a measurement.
{"title": "Electromigration barriers: the Al vacancy on Al3Zr(100)", "crystal": {"formula": "Al3Zr", "structure": "L12", "space group": "Pm-3m (221)", "r²SCAN conventional cell's edges in Å, and its angles": [4.086, 4.086, 4.086, 90.0, 90.0, 90.0]}, "face": "An ideal cut, bare and relaxed, with no search for a reconstruction or segregation. It has Al and Zr outermost. Of this plane's 2 ideal cuts it's the lowest in r²SCAN, at the exact composition. Those cuts are all between whole layers. A face with only part of its top layer wasn't among them, and can be lower.", "method": "Plane-wave PAW DFT, in a periodic slab of 80 atoms, 8.3 Å thick, with its lowest layers held, about 15 Å of vacuum and a dipole correction, at the perfect crystal's lattice at 0 K, with no spin–orbit coupling or zero-point energy. The learned potential PET-MAD proposed the starting structures, and gives none of the values. Structures and vibrations are r²SCAN's, without spin, with 0.25 eV of Gaussian smearing and k-points about 0.19 Å⁻¹ apart. Energies are single points on an interpolated mesh that is twice as fine, extrapolated from 0.15 eV of smearing to none, each with a search for lower electronic and magnetic states at 0.27 Å⁻¹. PBEsol and RPBE take those structures, scaled to their own volumes of the crystal. The smooth cutoff's middle is 360 eV in r²SCAN and 360 eV in the others.", "lab_check": "This method missed its lab check. The main method differed from 11 measured barriers of a metal's own adatom, on faces of Al, Cu, Ir, Rh and W, by 22% on average (9 too high), and gave no value for 1 more. Our limit for passing is 20%. Vacancies, formation energies and compounds' faces are unchecked.", "our_tests": "In r²SCAN, on pure metals, larger slabs moved 47 defects' easiest barriers on average by 5% of their mean size (0.29 eV at most, and 8 by over 10%), their formation energies by 10% (0.22 eV, and 22), and 39 activation energies by 4% (0.28 eV, and 7). Denser k-points moved barriers and activation energies by under 1% on average, and δD's prefactor by up to twofold. Compounds' faces weren't tested so. A search can miss a lower form or route. ", "about": "As this defect travels it carries 1 Al atom the other way. A migration barrier is the highest saddle of the lowest route found on which the defect advances without end, over the lowest form that has the same atoms, which needn't lie on that route. How much it carries depends on its number too, so the activation energy adds its formation energy, with atoms taken from or given to the bulk. That is an effective energy at 300 °C, with the chemical potentials that the bulk's single defects set at the exact composition. δD is its number per area in equilibrium, with its vibrations' entropy, times its diffusion coefficient and an atom's volume, on a terrace with no steps or thermal expansion. Neither δD nor the activation energy is given where it forms for under 0.15 eV in this slab, since a face with so cheap a defect wouldn't stay as it was cut. Rates are from classical harmonic transition-state theory, with the forms in equilibrium with each other, and are poor for barriers under about 0.15 eV. All methods use r²SCAN's vibrations of all the free atoms, in which any mode under 0.9 THz counts as that, but for a saddle's unstable one. Diffusion is that of a walk on the listed hops. A hop with no prefactor of its own takes that of r²SCAN's limiting one, and a form with no vibrations of its own takes the entropy of r²SCAN's lowest. The walk's count of parallel paths can be threefold off. The temperatures stand for a working chip, an accelerated test and the hottest step in making its wiring, at zero pressure. The current's force isn't calculated here. Lengths are in Å, volumes in Å³, charges in e and moments in μB. Bader charges are rough, and are left out where the program found their basins unstable.", "search": {"about": "The potential tried hops of near atoms of either element into an empty site, and of two in a chain where one alone fell back. The defect had to stay within about 5 Å across, with at most three further misplaced atoms or empty sites, and no deeper than 1.6 Å. It sought no saddle over 7 eV. r²SCAN screened the likely hops by single points, and refined the lowest routes by climbing-image elastic bands.", "on the potential": {"forms": 4, "elastic bands": 15}, "in r²SCAN": {"single points": 2, "relaxations": 1, "elastic bands": 1}}, "supercell": [[8.1727, -8.1727, 0.0], [8.1727, 8.1727, 0.0], [0.0, 0.0, 23.0]], "top layers of the clean face, in r²SCAN": {"Al": {"mean Bader charge": -0.45}, "Zr": {"mean Bader charge": 0.83}}, "forms, with energies over each method's lowest": [{"form": 1, "energy, eV": {"r²SCAN": 0.0, "PBEsol": 0.0, "RPBE": 0.0}, "in r²SCAN": {"parts": [{"part": "Al vacancy", "site's depth under the top": 0.0, "neighbours": {"Al": "4 at 2.86", "Zr": "4 at 2.97"}, "neighbours in the perfect cell": {"Zr": "4 at 2.89", "Al": "4 at 2.92"}, "neighbours' mean Bader charges": {"Al": -0.3, "Zr": 0.8}}], "structure": {"elements, in order": "Al24Zr8Al31Zr16", "positions": [[2.0432, 2.0432, 6.5], [8.1727, -6.1295, 8.5432], [2.0432, 0.0, 8.5432], [6.1295, -2.0432, 6.5], [4.0863, -2.0432, 8.5432], [6.1295, -4.0863, 8.5432], [6.1295, 2.0432, 6.5], [4.0863, 2.0432, 8.5432], [6.1295, 0.0, 8.5432], [6.1295, 6.1295, 6.5], [12.259, -2.0432, 8.5432], [6.1295, 4.0863, 8.5432], [10.2158, -2.0432, 6.5], [8.1727, -2.0432, 8.5432], [10.2158, -4.0863, 8.5432], [10.2158, 2.0432, 6.5], [8.1727, 2.0432, 8.5432], [10.2158, 0.0, 8.5432], [2.0432, -2.0432, 6.5], [8.1727, 6.1295, 8.5432], [10.2158, 4.0863, 8.5432], [6.1295, -6.1295, 6.5], [12.259, 2.0432, 8.5432], [14.3021, 0.0, 8.5432], [0.0, 0.0, 6.5], [4.0863, -4.0863, 6.5], [4.0863, 0.0, 6.5], [4.0863, 4.0863, 6.5], [8.1727, -4.0863, 6.5], [8.1727, 0.0, 6.5], [8.1727, 4.0863, 6.5], [12.259, 0.0, 6.5], [2.0432, 2.0432, 10.6089], [8.1936, -6.1294, 12.7362], [2.0432, 0.0211, 12.7362], [6.1295, -2.0431, 10.5951], [4.0862, -2.046, 12.6743], [6.1265, -4.0864, 12.6743], [6.1295, -2.043, 14.7462], [6.124, 2.0432, 10.6101], [4.0654, 2.0433, 12.7362], [6.1324, 0.0002, 12.6743], [6.1127, 2.0433, 14.749], [6.1295, 6.1295, 10.5951], [12.2588, -2.0402, 12.6742], [6.1324, 4.0862, 12.6742], [6.1295, 6.1296, 14.7463], [10.2158, -2.0486, 10.6101], [8.1728, -2.0401, 12.6742], [10.2158, -4.1073, 12.7363], [10.2158, -2.0599, 14.749], [10.2158, 2.0432, 10.6049], [8.1784, 2.0432, 12.6784], [10.2158, 0.0059, 12.6784], [10.2158, 2.0432, 14.7613], [2.0432, -2.0376, 10.6101], [8.1728, 6.1266, 12.6742], [10.2158, 4.0805, 12.6784], [2.0432, -2.0263, 14.749], [6.135, -6.1295, 10.6101], [12.2532, 2.0432, 12.6784], [14.2992, 0.0002, 12.6742], [6.1463, -6.1294, 14.749], [0.0073, 0.0073, 10.6124], [-0.0522, -0.0521, 14.5941], [4.0855, -4.0871, 10.6103], [4.0831, -4.0895, 14.5919], [4.079, 0.0073, 10.6124], [4.1385, -0.0521, 14.5942], [4.079, 4.0791, 10.6124], [4.1385, 4.1386, 14.5942], [8.1799, -4.0936, 10.6124], [8.1204, -4.034, 14.5943], [8.1735, 0.0008, 10.6102], [8.1759, 0.0033, 14.5919], [8.1735, 4.0855, 10.6102], [8.1759, 4.0832, 14.5918], [12.2582, 0.0008, 10.6102], [12.2558, 0.0033, 14.5919]]}}}], "hops, with energies likewise": [{"hop": 1, "from form": 1, "to form": 1, "moves": ["Al goes 4.05 Å, from Al's site to Al's site"], "saddle, eV": {"r²SCAN": 2.64, "PBEsol": 2.61, "RPBE": 2.39}, "r²SCAN Vineyard prefactor from form 1, THz": 31.0}], "directions": {"in any direction": {"the hops in one period of r²SCAN's route, each in some orientation and sense": [1], "limiting hop": {"r²SCAN": 1, "PBEsol": 1, "RPBE": 1}, "migration barrier, eV": {"r²SCAN": 2.64, "PBEsol": 2.61, "RPBE": 2.39, "spread": "0.25 eV, or 10% of their mean size"}, "activation energy, with its formation, eV": {"r²SCAN": 4.28, "PBEsol": 4.29, "RPBE": 3.89, "spread": "0.41 eV, or 10% of their mean size"}, "rates": {"r²SCAN unstable mode, i THz": 3.5, "r²SCAN Vineyard prefactor from form 1, in the fixed cell, THz": 31.0, "log10 of the passages over one such saddle each way, per second, over the number of defects in the lowest form": {"100 °C": {"r²SCAN": -22.1, "PBEsol": -21.8, "RPBE": -18.7, "spread": 3.4}, "300 °C": {"r²SCAN": -9.7, "PBEsol": -9.5, "RPBE": -7.5, "spread": 2.2}, "400 °C": {"r²SCAN": -6.3, "PBEsol": -6.1, "RPBE": -4.4, "spread": 1.9}}}, "log10 of the defect's own diffusion coefficient at 300 °C, in cm²/s": {"r²SCAN": -24.5, "PBEsol": -24.2, "RPBE": -22.3}, "log10 of δD, in cm³/s": {"100 °C": {"r²SCAN": -66.7, "PBEsol": -67.1, "RPBE": -61.5, "spread": 5.6}, "300 °C": {"r²SCAN": -46.5, "PBEsol": -46.8, "RPBE": -43.2, "spread": 3.6}, "400 °C": {"r²SCAN": -40.9, "PBEsol": -41.2, "RPBE": -38.1, "spread": 3.1}}, "limiting saddle, in r²SCAN": {"moving atoms": [{"element": "Al", "off the straight line": 1.47, "neighbours": {"Zr": "2 at 2.73", "Al": "1 at 3.37"}, "Bader charge": -0.36, "moment": 0.34}], "structure": {"elements, in order": "Al24Zr8Al31Zr16", "positions": [[2.0432, 2.0432, 6.5], [8.1727, -6.1295, 8.5432], [2.0432, 0.0, 8.5432], [6.1295, -2.0432, 6.5], [4.0863, -2.0432, 8.5432], [6.1295, -4.0863, 8.5432], [6.1295, 2.0432, 6.5], [4.0863, 2.0432, 8.5432], [6.1295, 0.0, 8.5432], [6.1295, 6.1295, 6.5], [12.259, -2.0432, 8.5432], [6.1295, 4.0863, 8.5432], [10.2158, -2.0432, 6.5], [8.1727, -2.0432, 8.5432], [10.2158, -4.0863, 8.5432], [10.2158, 2.0432, 6.5], [8.1727, 2.0432, 8.5432], [10.2158, 0.0, 8.5432], [2.0432, -2.0432, 6.5], [8.1727, 6.1295, 8.5432], [10.2158, 4.0863, 8.5432], [6.1295, -6.1295, 6.5], [12.259, 2.0432, 8.5432], [14.3021, 0.0, 8.5432], [0.0, 0.0, 6.5], [4.0863, -4.0863, 6.5], [4.0863, 0.0, 6.5], [4.0863, 4.0863, 6.5], [8.1727, -4.0863, 6.5], [8.1727, 0.0, 6.5], [8.1727, 4.0863, 6.5], [12.259, 0.0, 6.5], [2.0492, 2.0432, 10.617], [8.2083, -6.1295, 12.7075], [2.0447, -0.0002, 12.7009], [6.1265, -2.0405, 10.6106], [4.0863, -2.0784, 12.6468], [6.1386, -4.1005, 12.6738], [6.1635, -2.0903, 14.7211], [6.1235, 2.0432, 10.617], [4.0863, 2.0432, 12.8497], [6.1279, -0.0002, 12.7009], [4.0863, 2.0432, 16.2188], [6.1265, 6.1268, 10.6106], [12.259, -2.0079, 12.6468], [6.1279, 4.0866, 12.7009], [6.1635, 6.1766, 14.7211], [10.2188, -2.0458, 10.6106], [8.1726, -2.0432, 12.6763], [10.2174, -4.0861, 12.7009], [10.1818, -1.996, 14.7211], [10.2062, 2.0432, 10.6103], [8.1369, 2.0432, 12.7075], [10.2067, 0.0142, 12.6738], [10.1852, 2.0432, 14.7333], [2.0462, -2.0405, 10.6106], [8.1726, 6.1295, 12.6763], [10.2067, 4.0722, 12.6738], [2.0091, -2.0903, 14.7211], [6.1391, -6.1295, 10.6103], [12.259, 2.0432, 12.672], [14.3113, 0.0142, 12.6738], [6.1601, -6.1295, 14.7333], [0.0032, 0.0029, 10.6051], [0.0055, -0.0131, 14.5977], [4.0863, -4.1029, 10.5992], [4.0863, -4.0937, 14.5808], [4.0863, 0.0125, 10.6251], [4.0863, -0.174, 14.6211], [4.0863, 4.0738, 10.6251], [4.0863, 4.2603, 14.6211], [8.1759, -4.0892, 10.6051], [8.1781, -4.0732, 14.5977], [8.1694, 0.0029, 10.6051], [8.1672, -0.0131, 14.5977], [8.1694, 4.0835, 10.6051], [8.1672, 4.0994, 14.5977], [12.259, 0.0166, 10.5992], [12.259, 0.0074, 14.5808]]}}}}, "for reference, copper's vacancy on (111), calculated alike": {"migration barrier, eV": {"r²SCAN": 0.74, "PBEsol": 0.75, "RPBE": 0.63}, "activation energy, with its formation, eV": {"r²SCAN": 1.61, "RPBE": 1.35}}, "doubts": ["Some of these results are doubtful; see the notes after them."], "notes_on_the_results": {"doubts": ["Some of its structures, but not all, have moments on the slab's held underside, and their magnetism lowers them by up to 0.03 eV in r²SCAN. So that much of its energies' differences may not be the defect's own.", "The search found other magnetic states, lower by up to 0.03 eV in r²SCAN. Their energies are used, but their structures weren't relaxed again. r²SCAN tends to overstate metals' magnetism."]}, "run_times": ["r²SCAN relaxation of the crystal, and its stresses in each functional, in the DFT code (4 atoms): 23 s on 16 vCPUs (AMD EPYC).", "r²SCAN relaxation of the clean face in the DFT code (10 atoms): 14 s on 16 vCPUs (Intel Xeon).", "r²SCAN relaxation, 2 runs (79 to 80 atoms): 10 to 13 s each on one H100.", "r²SCAN single point, with a search for lower electronic states, in the DFT code, 3 runs (79 to 80 atoms): 22 to 36 s each on one H100.", "PBEsol single point, with a search for lower electronic states, in the DFT code, 3 runs (79 to 80 atoms): 16 to 18 s each on one H100.", "RPBE single point, with a search for lower electronic states, in the DFT code, 3 runs (79 to 80 atoms): 15 to 18 s each on one H100.", "r²SCAN vibrations in the DFT code, 2 runs (79 to 80 atoms): 17 to 51 s each on one H100.", "search for forms and paths on a learned potential (79 atoms): 138 s on 16 vCPUs (Intel Xeon).", "r²SCAN single points on proposed structures in the DFT code (79 atoms): 81 s on 16 vCPUs (Intel Xeon).", "r²SCAN climbing-image elastic band in the DFT code (79 atoms): 30 s on one H100.", "r²SCAN vibrations, for some of the atoms, in the DFT code, 2 runs (79 atoms): 49 to 52 s each on one H100."]}